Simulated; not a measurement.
{"formula": "Dy3Sc2S7", "space_group": "C2/m", "property": "plasma frequency and Fermi velocity", "method": {"name": "r²SCAN", "program": "Our DFT code and BoltzTraP2 26.3.1", "known_error": "In our tests on 28 metals, its plasma frequencies missed the measured ones by 13% in the median and were mostly too high, most of all in the magnets Fe and FeSn, at 1.7 and 2.6 times the measured."}, "notes": ["BoltzTraP2 interpolated the bands from 659 irreducible k-points. The sums over the Fermi surface are at 300 K, without spin–orbit coupling. The plasma frequency is Drude's, unscreened. All electrons are taken to have one mean free path λ, which isn't calculated. Correlations that make electrons heavier are left out.", "The remaining notes are on the crystal's structure and ground state.", "A real form can lie above another if it is made at high pressure or temperature. DFT can also misrank two forms, as r²SCAN puts rutile above anatase, and hcp Co above bcc.", "Dy is calculated as trivalent, with its 4f electrons held in the core, so their moment and levels are left out. Its PAW file is pslibrary's, regenerated with an added f projector that was set by agreement with VASP."], "caution": "The crystal's structure or ground state is in some doubt; see the notes after the results.", "structure": {"cell": {"a": 12.402, "b": 3.732, "c": 11.359, "beta": 105.11}, "sites": [["Dy", "2a", 0, 0, 0], ["Dy", "4i", 0.3034, 0, 0.201], ["Sc", "4i", 0.111, 0, 0.4289], ["S", "2d", 0, 0.5, 0.5], ["S", "4i", 0.033, 0, 0.7766], ["S", "4i", 0.2635, 0, 0.6381], ["S", "4i", 0.3379, 0, 0.9463]], "relaxed_in": "r²SCAN", "starting_structure": "a calculated one from the Materials Project"}, "values": {"plasma_frequency_eV": 2.05, "rms_fermi_velocity_1e5_m_per_s": 5.5, "resistivity_times_mean_free_path_1e-16_ohm_m2": 64.6, "lowest_plasma_frequency_eV": 0.75, "highest_plasma_frequency_eV": 3.15, "resistivity_times_mean_free_path_along_best_axis_1e-16_ohm_m2": 28.2, "resistivity_times_mean_free_path_along_worst_axis_1e-16_ohm_m2": 457}, "ground_state": {"method": "r²SCAN", "program": "our DFT code", "energy_above_hull_meV_per_atom": 7, "magnetic_order_without_4f_moments": "none"}, "notes_on_the_results": {"notes": ["The plasma frequency is 3.15 eV along b, 1.48 at 4° from a and 0.75 at 4° from the normal to the ab plane, with a root mean square of 2.05. On their own k-mesh, these sums have 0.11 states per eV and atom at the Fermi level.", "The resistivity times λ is 28.2 × 10⁻¹⁶ Ω m² along b, 114 at 3° from a and 457 at 3° from the normal to the ab plane, with a harmonic mean of 64.6.", "The remaining notes are on the crystal's structure and ground state.", "Another structure of this formula, one built by analogy with a form of Ho₃Sc₂S₇, in space group Cm, lies 7 meV per atom below the crystal."]}, "run_times": {"this_property": ["Our DFT code, r²SCAN single point with band energies, 5 runs (12 atoms, 225 k-points): from 11 s (bands at 96 k-points) to 24 s (bands at 659 k-points) on 16 vCPUs (AMD EPYC), summing to 93 s.", "BoltzTraP2, band interpolation and Boltzmann transport, 3 runs (12 atoms, 3 bands): from 3 s (96 irreducible k-points) to 5 s (659 irreducible k-points) on 4 vCPUs (AMD EPYC), summing to 11 s.", "Together these used 26 vCPU-minutes."]}}